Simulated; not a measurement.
{"formula": "ScZr2Pt9", "space_group": "P4/mmm", "property": "relaxed structure and formation energy", "method": {"name": "r²SCAN", "program": "our DFT code", "known_error": "On alloys and other crystals with few anions or none in our tests, it missed measured formation enthalpies by 0.05 eV per atom and volumes by 1.5% on average. Its competing phases and elements may have used any of our builds. Put on one zero, their energies agreed within 0.13 meV per atom in nine of ten, but about one magnetic run in fifty ended in another state."}, "notes": ["A learned potential took the relaxation's first steps, and DFT finished it. No distortion of lower symmetry was looked for, except any that an order of spins or orbitals brings, so the crystal may be unstable against one.", "The values with spin–orbit coupling rest on a further run, with no atom moved. All the others leave it out. In our tests on six compounds, our DFT code and VASP differed by 0.01 eV per atom on average in the coupling's effect on the formation energy.", "The hull is built from a list of measured and predicted phases of these elements, in the same method. Most of those were relaxed by a learned potential and then loosely by DFT, which in a few left the potential's cell as it was.", "In our tests the cohesive energies of 22 transition metals missed by 0.4 eV per atom on average, and a compound carries its elements' errors in proportion.", "The states at the Fermi level are averaged over about 0.1 eV.", "A label such as Pt1 counts that element's sites, in the structure's order.", "The formation energy is relative to hcp Sc (ferromagnetic in r²SCAN, unlike the real metal; the moments lower that metal by about 40 meV per Sc atom), ω-Zr (lower in r²SCAN than its usual form) and fcc Pt.", "Our list of phases has no other structure of this formula, so none was compared."], "structure": {"cell": {"a": 4.008, "c": 12.017}, "sites": [["Sc", "1a", 0, 0, 0], ["Zr", "2g", 0, 0, 0.3303], ["Pt", "1c", 0.5, 0.5, 0], ["Pt", "2e", 0, 0.5, 0.5], ["Pt", "2h", 0.5, 0.5, 0.3333], ["Pt", "4i", 0, 0.5, 0.1663]], "relaxed_in": "r²SCAN", "before_relaxation": {"source": "a calculated one from the Alexandria database", "space_group": "P4/mmm", "cell": {"a": 4.04, "c": 12.11}, "sites": [["Sc", "1a", 0, 0, 0], ["Zr", "2g", 0, 0, 0.3301], ["Pt", "1c", 0.5, 0.5, 0], ["Pt", "2e", 0, 0.5, 0.5], ["Pt", "2h", 0.5, 0.5, 0.3332], ["Pt", "4i", 0, 0.5, 0.1662]]}}, "values": {"formation_energy_eV_per_atom": -1.132, "energy_above_hull_meV_per_atom": 0, "cohesive_energy_eV_per_atom": 6.68, "band_gap_eV": 0.0, "states_at_fermi_level_per_eV_per_atom": 0.3, "unenhanced_sommerfeld_coefficient_mJ_per_K2_per_mol_of_atoms": 0.71, "density_g_per_cm3": 17.06, "volume_Å3_per_atom": 16.09, "magnetic_order": "none", "formation_energy_with_spin_orbit_eV_per_atom": -1.099, "band_gap_with_spin_orbit_eV": 0.0, "states_at_fermi_level_with_spin_orbit_per_eV_per_atom": 0.3, "dimensions_of_bonding": 3, "is_polar": false, "nearest_neighbours_Å": {"Zr–Pt": 2.81, "Pt–Pt": 2.83, "Sc–Pt": 2.83}, "neighbours": {"Sc": "12 Pt at 2.83 Å [cuboctahedron]", "Zr": "12 Pt (4 at 2.81, 4 at 2.83 and 4 at 2.86 Å) [cuboctahedron]", "Pt1": "8 Pt at 2.83 Å and 4 Sc at 2.83 Å [cuboctahedron]", "Pt2": "8 Pt at 2.83 Å and 4 Zr at 2.86 Å [cuboctahedron]", "Pt3": "8 Pt (4 at 2.83 and 4 at 2.84 Å) and 4 Zr at 2.83 Å [cuboctahedron]", "Pt4": "2 Zr at 2.81 Å, 2 Sc at 2.83 Å and 8 Pt (6 at 2.83 and 2 at 2.84 Å) [cuboctahedron]"}, "shortest_distances_of_other_pairs_Å": {"Sc–Zr": 3.97}, "lowest_mixture_of_other_formulas": [{"formula": "ScZrPt6", "space_group": "P4/mmm", "share_of_atoms": 0.667, "formation_energy_eV_per_atom": -1.133, "structure_is_from": "Alexandria"}, {"formula": "ZrPt3", "space_group": "P6_3/mmc", "share_of_atoms": 0.333, "formation_energy_eV_per_atom": -1.119, "structure_is_from": "the Materials Project"}], "energy_above_that_mixture_meV_per_atom": -3}, "notes_on_the_results": {"notes": ["The relaxed crystal is itself among the listed phases, one from Alexandria.", "No lower state came from starting with parallel spins."]}, "run_times": {"relaxation_and_ground_state": ["The learned potential PET-MAD, first guess at the structure, which DFT may not use (12 atoms): 20 s on 4 vCPUs (Intel Xeon).", "Our DFT code, r²SCAN single point, 5 runs (12 atoms): from 17 s (243 k-points, light settings) to 43 s (432 k-points) on 4 vCPUs (Intel Xeon), summing to 2.5 min.", "Our DFT code, r²SCAN relaxation (12 atoms, 243 k-points, 4 steps): 7 s on 16 vCPUs (AMD EPYC).", "Our DFT code, r²SCAN single point with band energies (12 atoms, 256 k-points, bands at 115 k-points): 8 s on 16 vCPUs (AMD EPYC).", "Our DFT code, r²SCAN single point with density of states (12 atoms, 147 k-points, 1,176-point k-mesh for the density of states): 7 s on 16 vCPUs (AMD EPYC).", "Our DFT code, r²SCAN+SOC single point with density of states (12 atoms, 147 k-points, 1,176-point k-mesh for the density of states): 25 s on 16 vCPUs (AMD EPYC).", "Together these used 24 vCPU-minutes."]}}